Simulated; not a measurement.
{"formula": "Tm3Cu4Sn4", "space_group": "C2/m", "property": "plasma frequency and Fermi velocity", "method": {"name": "r²SCAN", "program": "Our DFT code and BoltzTraP2 26.3.1", "known_error": "In our tests on 28 metals, its plasma frequencies missed the measured ones by 13% in the median and were mostly too high, most of all in the magnets Fe and FeSn, at 1.7 and 2.6 times the measured."}, "notes": ["BoltzTraP2 interpolated the bands from 783 irreducible k-points. The sums over the Fermi surface are at 300 K, without spin–orbit coupling. The plasma frequency is Drude's, unscreened. All electrons are taken to have one mean free path λ, which isn't calculated. Correlations that make electrons heavier are left out.", "The remaining notes are on the crystal's structure and ground state.", "Tm is calculated as trivalent, with its 4f electrons held in the core, so their moment and levels are left out. Its PAW file is pslibrary's, regenerated with an added f projector that was set by agreement with VASP.", "r²SCAN puts grey tin, the reference for Sn, about 0.1 eV per atom too far below white tin, the metal (against the real difference in Mehl et al., arXiv:2010.07168). So a metal's formation energy can be about 0.1 eV too high for each Sn atom, as our fit to measured intermetallics also finds, with a wide scatter. That changes its energy above the hull only where elemental Sn is a competing phase.", "The ground state's values with spin–orbit coupling are our DFT code's without it, plus the changes that VASP finds in r²SCAN, since our DFT code can't add it with our PAW files that hold 4f electrons in the core."], "values": {"plasma_frequency_eV": 3.18, "rms_fermi_velocity_1e5_m_per_s": 6.05, "resistivity_times_mean_free_path_1e-16_ohm_m2": 31.9, "lowest_plasma_frequency_eV": 2.48, "highest_plasma_frequency_eV": 3.89, "resistivity_times_mean_free_path_along_best_axis_1e-16_ohm_m2": 23.0, "resistivity_times_mean_free_path_along_worst_axis_1e-16_ohm_m2": 48.1}, "structure": {"cell": {"a": 15.948, "b": 4.382, "c": 6.902, "beta": 114.68}, "sites": [["Tm", "2a", 0, 0, 0], ["Tm", "4i", 0.1301, 0, 0.6478], ["Cu", "4i", 0.3129, 0, 0.6174], ["Cu", "4i", 0.344, 0, 0.0217], ["Sn", "4i", 0.2177, 0, 0.1962], ["Sn", "4i", 0.4877, 0, 0.6911]], "relaxed_in": "r²SCAN", "starting_structure": "a calculated one from the Materials Project"}, "ground_state": {"method": "r²SCAN", "program": "our DFT code", "energy_above_hull_meV_per_atom": 25, "magnetic_order_without_4f_moments": "none"}, "notes_on_the_results": {"notes": ["The plasma frequency is 3.89 eV along b, 3.00 at 3° from the normal to the ab plane and 2.48 at 3° from a, with a root mean square of 3.18. On their own k-mesh, these sums have 0.21 states per eV and atom at the Fermi level.", "The resistivity times λ is 23.0 × 10⁻¹⁶ Ω m² along b, 33.5 at 6° from the normal to the ab plane and 48.1 at 6° from a, with a harmonic mean of 31.9."]}, "run_times": {"this_property": ["Our DFT code, r²SCAN single point with band energies, 5 runs (11 atoms, 192 k-points): from 18 s (bands at 112 k-points) to 33 s (bands at 320 k-points) on 16 vCPUs (AMD EPYC), summing to 2.2 min.", "BoltzTraP2, band interpolation and Boltzmann transport, 3 runs (11 atoms, 4 bands): from 4 s (112 irreducible k-points) to 6 s (783 irreducible k-points) on 4 vCPUs (AMD EPYC), summing to 14 s.", "Together these used 36 vCPU-minutes."]}}